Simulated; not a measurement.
{"formula": "Pb2MnV2O8(OH)", "space_group": "P2_1/m", "property": "magnetic ground state among collinear orders", "method": {"name": "r²SCAN+U (U = 1.7 eV on Mn and 1 eV on V)", "program": "dft", "known_error": "On oxides and halides with a U in our tests, it told rightly whether a magnet has a net moment or is an antiferromagnet in 158 of 184, missed measured ordered moments by 0.3 μB on average, and gave an order to 10 of 11 that really have none. Its competing phases and elements may have used one too. Put on one zero, their energies agreed within 0.13 meV per atom in nine of ten, but about one magnetic run in fifty ended in another state."}, "notes": ["The moments are spins alone, and a site's is that within a sphere whose radius is about 0.4 of its atom's shortest bond.", "A label such as V2 counts that element's sites, in the structure's order.", "The values with spin–orbit coupling rest on a further run, with no atom moved and the spins started along c. All the others leave it out.", "In our tests on oxides, the gap in r²SCAN with a U missed measured ones by 0.5 eV on average, and was about as often too wide as too narrow."], "caution": "Some of these results are doubtful; see the notes after them.", "structure": {"cell": {"a": 7.692, "b": 6.221, "c": 8.684, "beta": 110.64}, "sites": [["Pb", "2e", 0.2791, 0.25, 0.7498], ["Pb", "2e", 0.6646, 0.25, 0.577], ["Mn", "2a", 0, 0, 0], ["V", "2e", 0.0357, 0.25, 0.3356], ["V", "2e", 0.4488, 0.25, 0.1736], ["O", "2e", 0.2123, 0.25, 0.0661], ["O", "2e", 0.263, 0.25, 0.4536], ["O", "2e", 0.5523, 0.25, 0.0321], ["O", "2e", 0.8348, 0.25, 0.9248], ["O", "2e", 0.916, 0.25, 0.4622], ["O", "4f", 0.0187, 0.5178, 0.7872], ["O", "4f", 0.4835, 0.5289, 0.6984], ["H", "2e", 0.7349, 0.25, 0.9731]], "relaxed_in": "r²SCAN+U (U = 1.7 eV on Mn and 1 eV on V)", "starting_structure": "a measured one from the Crystallography Open Database"}, "values": {"magnetic_order": "ferromagnetic", "kind_of_order_is_decided_in_this_method": false, "net_moment_μB_per_formula_unit": 4.0, "magnetisation_T": 0.24, "site_moments_μB": {"Mn": 3.33, "V2": 0.05, "O1": 0.06}, "with_spin_orbit": {"sizes_of_spin_moments_μB": {"Mn": 3.33}, "net_spin_moment_μB_per_formula_unit": 4.0}, "without_it_on_the_same_k_points": {"sizes_of_spin_moments_μB": {"Mn": 3.33}, "net_spin_moment_μB_per_formula_unit": 4.0}, "list_of_orders": [{"order": "parallel spins", "energy_meV_per_magnetic_atom": 0}, {"order": "spins opposed in none of the Mn–Mn pairs at 3.11 Å, none at 7.69 Å and all at 8.68 Å", "energy_meV_per_magnetic_atom": 0.1}, {"order": "spins opposed in none of the Mn–Mn pairs at 3.11 Å, all at 7.69 Å and none at 8.68 Å", "energy_meV_per_magnetic_atom": 0.1}, {"order": "spins opposed in none of the Mn–Mn pairs at 3.11 Å, all at 7.69 Å and all at 8.68 Å", "energy_meV_per_magnetic_atom": 0.2}, {"order": "spins opposed in all of the Mn–Mn pairs at 3.11 Å, all at 7.69 Å and all at 8.68 Å", "energy_meV_per_magnetic_atom": 28}]}, "ground_state": {"method": "r²SCAN+U", "program": "dft", "energy_above_hull_meV_per_atom": 0}, "notes_on_the_results": {"notes": ["By their coarse meshes of k-points, the list's energies can be several meV off.", "The magnetic order is undecided, since the lowest states are too close to rank with confidence. One of them has opposed spins and no net moment, and the values are for another.", "This is the lowest state found from 12 collinear starts. The list's distances and energies, per Mn, are from rougher runs with fewer k-points, on the structure relaxed from parallel spins. With the full k-points, and relaxed only where that promised a gain, the best other state lies 0.1 meV per Mn higher. The list leaves out further states, from +14.0 up.", "The electrons with a U may settle in several states, and this is the lowest that a search found in this cell."]}}